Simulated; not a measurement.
{"formula": "Li3AlGeO5", "space_group": "Pna2_1", "property": "refractive index and optical absorption", "method": {"name": "r²SCAN by independent particles, moved to HSE06's gap, without excitons, local fields, phonons or spin–orbit coupling", "program": "dft", "known_error": "In our tests on 54 crystals with direct gaps over 1.2 eV, it missed the refractive index measured below the gap by 3% on average, while Abbe numbers were about a quarter too high, and absorption near the edge was often only half the measured."}, "notes": ["The onsets share the error of HSE06's gap. In our tests on 19 crystals other than halides to which it gave over 6 eV, HSE06 missed the measured gap, mostly an edge of absorption, by 0.65 eV on average, and was usually too narrow.", "The remaining notes are on the crystal's structure and ground state.", "The gap in r²SCAN is typically 20 to 30% too narrow, by our tests."], "values": {"refractive_index_at_long_wavelengths": 1.64, "electronic_permittivity": 2.69, "refractive_index_at_589_nm": 1.66, "refractive_index_at_589_nm_by_polarisation": {"along a": 1.66, "along b": 1.65, "along c": 1.66}, "birefringence_at_long_wavelengths": 0.007, "birefringence_at_589_nm": 0.007, "abbe_number": 59, "onset_of_direct_absorption_at_1_per_μm_eV": 6.12, "onset_above_band_gap_eV": 0.07, "onset_of_direct_absorption_at_10_per_μm_eV": 7.03, "direct_absorption_at_589_nm_per_μm": 0, "efficiency_of_an_ideal_solar_cell_0.5_μm_thick_by_direct_absorption_percent": 0.0}, "structure": {"cell": {"a": 5.381, "b": 15.744, "c": 4.874}, "sites": [["Li", "4a", 0.1607, 0.0036, 0], ["Li", "4a", 0.1652, 0.1987, 0.0027], ["Li", "4a", 0.1798, 0.5991, 0.0026], ["Al", "4a", 0.1738, 0.7983, 0.0033], ["Ge", "4a", 0.1604, 0.4029, 0.9987], ["O", "4a", 0.1396, 0.2113, 0.4079], ["O", "4a", 0.1471, 0.6032, 0.4003], ["O", "4a", 0.1831, 0.9928, 0.3965], ["O", "4a", 0.1851, 0.8094, 0.3674], ["O", "4a", 0.1877, 0.3909, 0.3634]], "relaxed_in": "r²SCAN", "starting_structure": "a calculated one from the Materials Project"}, "ground_state": {"method": "r²SCAN", "program": "dft", "energy_above_hull_meV_per_atom": 0, "magnetic_order": "none"}, "notes_on_the_results": {"notes": ["Every transition is moved up by 1.13 eV, which makes the least direct gap 6.09 eV, as in HSE06. The band gap in HSE06 is 6.05 eV, and without phonons nothing is absorbed between the two.", "The transition across r²SCAN's least direct gap, at Γ, is allowed: its Kane energy 2|p|²/m is 2.41 eV, as a mean over polarisations (2.8 along a, 0.00 along b and 4.4 along c). That is summed over the 3 transitions within about 0.03 eV of the lowest.", "Some polarisation reaches 1 per μm at 6.09 eV, and at 6.31 eV all of them do, a spread of 0.22 eV. By axis, it is first reached at 6.12 eV along a, 6.31 eV along b and 6.09 eV along c.", "Up to 13 eV, the mean ε₂, smoothed, has peaks of 1.9 at 8.7 eV, 2.7 at 10.3 eV and 3.1 at 12.2 eV."]}, "run_times": {"this_property": ["HSE06 single point with band energies (40 atoms, 12 k-points, bands at 8 k-points): 80 s on 16 vCPUs (AMD EPYC).", "r²SCAN single point with independent-particle optics (40 atoms, 50 k-points, 99 empty bands): 14 min on 4 vCPUs (AMD EPYC).", "r²SCAN single point with independent-particle optics (40 atoms, 50 k-points, 1 k-point for the optics, 67 empty bands): 22 s on 16 vCPUs (AMD EPYC).", "Together these used 84 vCPU-minutes."]}}